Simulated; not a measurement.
{"formula": "Ba6ZnMn2Cl6F12", "space_group": "P-3", "property": "band gap", "method": {"name": "HSE06, without phonons or spin–orbit coupling", "program": "dft"}, "notes": ["Excitations within a partly filled d shell can absorb light far below this gap.", "The remaining notes are on the crystal's structure and ground state.", "r²SCAN+U can choose the wrong magnetic order, or give one to a crystal that really has none."], "caution": "The crystal's structure or ground state is in some doubt; see the notes after the results.", "values": {"band_gap_eV": 5.28, "gap_type": "direct", "valence_top_at": "Γ", "conduction_bottom_at": "Γ", "least_direct_gap_eV": 5.28, "sizes_of_the_largest_moments_within_atomic_spheres_μB": {"Mn": 4.28}}, "structure": {"cell": {"a": 10.085, "c": 5.862}, "sites": [["Ba", "6g", 0.0918, 0.4037, 0.2522], ["Zn", "1a", 0, 0, 0], ["Mn", "2d", "1/3", "2/3", 0.7523], ["Cl", "6g", 0.0499, 0.225, 0.7651], ["F", "6g", 0.1604, 0.6398, 0.9873], ["F", "6g", 0.1614, 0.6439, 0.5144]], "relaxed_in": "r²SCAN+U (U = 1.7 eV on Mn)", "starting_structure": "a calculated one from the Materials Project"}, "ground_state": {"method": "r²SCAN+U", "program": "dft", "energy_above_hull_meV_per_atom": 0, "band_gap_eV": 4.21, "magnetic_order": "ferromagnetic", "kind_of_order_is_decided_in_this_method": false}, "notes_on_the_results": {"notes": ["Both edges belong to the majority spin.", "The remaining notes are on the crystal's structure and ground state.", "The magnetic order is undecided, since the lowest states are too close to rank with confidence.", "The gap depends on the order: in r²SCAN+U and on the same k-points, another state, with opposed spins and no net moment, has a gap that is 0.08 eV wider."], "on_the_method": {"known_error": "We have no test on such salts of divalent manganese, and in our tests on ten ionic halides without moments, to which it gave 4 to 6 eV, HSE06 was 1.1 to 2.6 eV narrower than the measured band gap."}}, "run_times": {"this_property": ["HSE06 single point (27 atoms, 16 k-points, spin-polarised): 42 s on 16 vCPUs (Intel Xeon)."]}}